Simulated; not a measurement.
{"material": "amorphous Si₉₂Ca₈ oxynitride with 28% N", "nominal_atomic_percent": {"Ca": 2.98, "N": 17.57, "O": 45.18, "Si": 34.27}, "how_its_cells_were_made": "The learned potential PET-MAD-S 1.6 cooled 6 melts of about 102 atoms (starting temperature 4000 to 4300 K) at 88 to 95 K/ps, with its pressure corrected to DFT's, to 45% of their starting temperature, and then to 300 K in a few ps. VASP, in r²SCAN+rVV10 without spin, then relaxed each glass's atoms and volume at 0 K. Springs kept the hot anions from pairing. So fast a quench leaves more disorder than a real glass has, and the composition may really crystallise or unmix.", "cell": "Number 3 of 6. One cell's values scatter about the glass's.", "atoms_in_the_cell": {"Ca": 3, "N": 18, "O": 46, "Si": 35}, "structure": {"method": "A learned potential's quench, last relaxed in r²SCAN+rVV10 by our DFT code.", "cubic_cell_side_angstrom": 11.311, "positions_angstrom": {"Ca": [[2.68, 9.65, 3.64], [2.35, 6.47, 1.91], [6.85, 3.72, 9.5]], "N": [[0.29, 4.65, 10.62], [1.62, 10.08, 7.31], [5.31, 5.18, 10.82], [1.67, 7.69, 7.32], [10.91, 0.2, 6.62], [3.33, 4.13, 1.5], [8.82, 11.19, 0.09], [6.82, 7.91, 6.91], [6.54, 10.02, 10.07], [5.93, 7.85, 4.58], [4.67, 1.89, 2.68], [6.81, 2.45, 7.45], [9.22, 3.67, 9.21], [8.7, 7.06, 5.47], [3.63, 9.57, 9.06], [10.08, 0.91, 9.14], [10.33, 9.26, 8.17], [1.99, 0.15, 4.95]], "O": [[11.3, 6.13, 5.83], [5.59, 6.6, 1.96], [6.46, 0.54, 4.19], [7.58, 9.1, 1.09], [3.58, 7.64, 3.4], [10.82, 7.18, 9.88], [3.57, 7.18, 0.32], [8.58, 8.35, 10.14], [1.22, 8.48, 2.59], [4.4, 0.26, 10.17], [11.19, 1.82, 4.44], [6.3, 0.39, 0.79], [2.35, 10.45, 0.31], [7.18, 1.25, 9.66], [10.36, 7.29, 3.47], [4.75, 3.96, 6.43], [0.11, 0.42, 0.23], [11.03, 8.65, 5.63], [9.4, 5.28, 0.09], [4.11, 8.96, 6.51], [2.09, 2.52, 3.41], [0.03, 6.8, 1.12], [6.15, 7.52, 10.82], [8.29, 11.25, 7.56], [9.89, 2.59, 6.75], [2.09, 1.52, 7.2], [8.58, 10.9, 2.77], [1.17, 5.21, 8.05], [7.95, 9.73, 4.96], [1.16, 0.16, 2.57], [5.35, 2.69, 0.12], [0.41, 2.79, 8.7], [8.97, 6.7, 8.14], [2.46, 5.32, 5.79], [7.19, 5.04, 6.82], [9.91, 2.47, 0.16], [6.52, 3.18, 4.79], [1.91, 0.6, 9.6], [4.69, 5.47, 4.24], [8.81, 0.96, 4.99], [7.04, 2.36, 2.33], [5.7, 11.22, 7.86], [10.16, 9.18, 1.54], [2.5, 1.65, 0.97], [4.52, 6.48, 6.69], [2.56, 3.29, 9.36]], "Si": [[1.5, 0.37, 1.0], [10.8, 6.11, 11.09], [7.22, 0.09, 10.81], [4.49, 4.08, 0.35], [0.4, 8.91, 7.09], [11.08, 8.04, 2.21], [1.29, 1.19, 3.89], [9.64, 7.91, 9.03], [10.19, 1.41, 5.65], [4.08, 5.25, 5.73], [9.88, 10.97, 7.94], [7.94, 11.17, 4.22], [10.02, 2.49, 8.37], [6.13, 2.07, 3.69], [9.95, 3.9, 10.68], [8.83, 10.08, 1.42], [10.35, 7.25, 5.09], [6.37, 3.6, 6.36], [5.06, 6.65, 0.33], [5.26, 7.83, 6.22], [1.18, 4.22, 9.28], [5.0, 6.92, 3.45], [3.15, 2.6, 2.19], [1.37, 6.11, 6.72], [1.89, 1.92, 8.71], [10.05, 0.93, 10.87], [2.88, 8.97, 7.61], [5.82, 1.79, 1.39], [7.9, 6.52, 6.93], [7.45, 8.24, 5.28], [2.97, 10.79, 10.15], [1.38, 0.19, 6.47], [7.01, 0.91, 7.99], [5.15, 10.46, 9.18], [7.19, 8.68, 10.86]]}}, "density": {"method": "The volume that VASP's r²SCAN+rVV10 gave after the learned potential's quench.", "known_error": "It was 4% from the measured density (root mean square) in 45 oxide glasses and dense films.", "g_per_cm3": 2.4}, "thermal_conductivity": {"method": "Calculated by the harmonic theory of Allen and Feldman, in r²SCAN+rVV10 without spin, by our plane-wave PAW DFT code. That relaxed the cell's atoms again at its volume, to 0.003 eV/Å, and found its force constants by perturbation theory, at 500 eV and Γ. They were interpolated to 4×4×4 wavevectors, with the long-ranged forces of the Born charges. A mode's diffusivity sums its couplings to the others by the heat flux, and we gave that sum's delta function a Gaussian's standard deviation of 1.6 meV, which is four spacings of the lower half of the modes. The modes have Bose–Einstein statistics, and the structure is frozen at every temperature. Anharmonicity, the long free paths of sound waves, any electrons' heat and a film's interfaces are left out.", "known_error": "It usually reads low, and it failed its check on films. For about 55 bulk oxide glasses at room temperature, it gave a median 0.8 of the measured value, and 0.65 to 1.1 for eight in ten. About a quarter of those were measured as diffusivities, which we multiplied by our own heat capacities. For 19 oxide and nitride films the median was 0.8 too, but that range was 0.5 to 1.6, and it predicted the changes between one laboratory's films no better than assuming none. In–Zn and In–Ga–Zn oxides read 0.45 to 0.75, and no oxide of Hf or Zr could be checked. Other temperatures are nearly unchecked, and the cold values can be much lower still, as Si₃N₄'s was at 100 K.", "at_300_k_w_per_m_k": 0.925, "along_x_y_and_z_at_300_k_w_per_m_k": [0.92, 0.911, 0.945], "by_temperature_w_per_m_k": {"100 K": 0.424, "150 K": 0.615, "200 K": 0.751, "250 K": 0.85, "300 K": 0.925, "400 K": 1.03, "500 K": 1.09, "600 K": 1.13}}, "dielectric_response": {"method": "Perturbation theory in r²SCAN+rVV10 by our DFT code, on a shifted 2×2×2 mesh, with the ions' part from the harmonic modes at Γ. One soft mode can dominate that part in a cell.", "known_error": "These weren't themselves checked against measurements. In 356 oxide cells both constants were a median 2% above those of a method in VASP, whose static constant erred by about 25% against measured oxides. That one was 1.6 to 1.8 times too high for five of nine films with much La or Zr, and only 0.4 to 0.6 of the four highest measured constants, those of Nb₂O₅, SrTa₂O₆, LaLuO₃ and a bismuth borate.", "electronic_dielectric_constant": 2.56, "static_dielectric_constant": 5.09, "mean_born_charges_e": {"Ca": 2.31, "N": -1.99, "O": -1.72, "Si": 3.09}}, "run_times": ["r²SCAN+rVV10 relaxation, perturbation theory with a field and Allen–Feldman sums in our DFT code (102 atoms): 480 s on 16 vCPUs (Intel Xeon)."]}